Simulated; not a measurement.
{"formula": "La3B2N4", "space_group": "Immm", "property": "Bader charges", "method": {"name": "r²SCAN, with Bader's analysis of the density", "program": "our DFT code", "known_error": "In our tests on over 100 crystals, our DFT code's and VASP's mean charges of an element differed by 0.01 e in the median, and by about 0.3 e at most, in perchlorates, where our DFT code's match a calculation with all the electrons."}, "notes": ["A Bader charge is not an oxidation state: in a salt it's usually smaller, and in an alloy it also counts how the atoms share the space.", "Our own script averages the atoms' charges, and gives any maximum of the density on a bond between two like atoms of a non-metal or metalloid to those atoms.", "Electrons between the atoms, as in an electride, count as an atom's unless the density has a maximum there."], "structure": {"cell": {"a": 3.632, "b": 6.418, "c": 11.003}, "sites": [["La", "2a", 0, 0, 0], ["La", "4j", 0.5, 0, 0.2993], ["B", "4h", 0, 0.1418, 0.5], ["N", "8l", 0, 0.2542, 0.3829]], "relaxed_in": "r²SCAN", "starting_structure": "a calculated one from the Materials Project"}, "values": {"mean_charges_e": {"La": 1.83, "B": 1.27, "N": -2.01}, "mean_basin_volumes_Å3": {"La": 19.4, "B": 5.5, "N": 14.8}}, "ground_state": {"method": "r²SCAN", "program": "our DFT code", "energy_above_hull_meV_per_atom": 0, "magnetic_order": "none"}, "run_times": {"this_property": ["Our DFT code, r²SCAN single point with Bader charges (9 atoms, 768 k-points): 12 s on 4 vCPUs (AMD EPYC)."]}}